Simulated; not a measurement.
{"title": "Cl• breaking the last Ge–Ge back bond of (*Ge)GeF₃, on Ge(110), with one F on each top Ge atom (after 2 F₂)", "sort": "a radical's attack on the last back bond", "process": "chemical etching, by neutral molecules or atoms in a vacuum, with no ions, light or solvent", "equation": "(*Ge)GeF₃ + Cl(g) → *Ge• + GeClF₃(g)", "notation": "A star marks an atom that is bound to the rest of the solid, a dot a dangling bond, and (g) one molecule or atom in the gas.", "surface": "Ge(110), with one F on each top Ge atom. It was made from the H-ended face, with F in place of each H. The surface had already been through (*Ge)(*GeF)₂GeF + F₂(g) → (*Ge)(*GeF)GeF₂ + *GeF₂. Then came (*Ge)(*GeF)GeF₂ + F₂(g) → (*Ge)GeF₃ + *GeF₂. Each earlier step gave the lowest such product that a search found, whatever its barrier.", "molecules": ["Cl, chlorine atom"], "series": [{"series": "A radical breaks one of a surface atom's bonds (the surface: Ge(110), with one F on each top Ge atom; the site: 1; the bond: to *Ge (a back bond); the atom's end groups: F₃; the atom's bonds to the solid: 1; the atom that the radical attacks: the reacting one; the earlier steps: 2 × F₂)", "what_changes": "the etchant", "here": "Cl"}, {"series": "A radical breaks one of a surface atom's bonds (the etchant: Cl; the atom's end groups: F₃; the atom's bonds to the solid: 1; the atom that the radical attacks: the reacting one; the earlier steps: 2 × F₂; the kind of bond: one to the solid)", "what_changes": "the surface and its site", "here": "Ge(110), with one F on each top Ge atom; site 1; (*Ge)GeF₃; bond to *Ge (a back bond)"}, {"series": "A radical breaks one of a surface atom's bonds (the etchant: Cl; the surface: Ge(110), with one F on each top Ge atom; the site: 1; the atom's end groups at first: F; the atom that the radical attacks: the reacting one; the kind of bond: one to the solid; the earlier steps' gas: F₂)", "what_changes": "the number of earlier steps on that atom", "here": "2, (*Ge)GeF₃, bond to *Ge (a back bond)"}], "method": {"slab": "The slab was cut from the bulk crystal, with 5 atomic layers and an H-capped back. The lowest layer and its H are held. For this record DFT relaxed all but the 24 held atoms of the slab's 88 (Ge₆₀H₁₂F₁₆), in a periodic cell of 12.00 by 11.31 Å at 90° (1.36 nm²) that is 27.5 Å high.", "dft": "Plane-wave PAW DFT, with a cutoff of 570 eV (around which the plane waves fade out), a 2×2 mesh of k-points shifted from Γ by 0.5 and 0.5 of a step, Gaussian smearing of 0.01 eV and a dipole correction. Each gas is one molecule in a box, at the same cutoff. Structures were converged on r²SCAN+rVV10's own forces, to 0.03 eV/Å unless a doubt says otherwise, by our optimiser, in which a learned potential only chooses the next point. Each energy is then a single point with a search for lower electronic states, magnetic ones included. The values in HSE06-D3(BJ), rev-vdW-DF2 and RPBE are such single points on r²SCAN+rVV10's structures, and not those methods' own minima or saddles. RPBE has no dispersion term, so can put a state that dispersion binds, as it does a large adsorbed molecule, far too high.", "search": "Paths were searched with the potential PET-MAD (PET-MAD-S 1.6, learned from r²SCAN without spin), with D3(BJ) added. From 1 choice of reacting atoms it relaxed 95 poses with the bonds half made, tried to climb from 2 of them to saddles, and drove the bonds from 10 other starts, and found 10 paths, repeats included. The lowest paths, if any, were then tried in DFT. Each saddle has a negative curvature in DFT, and was followed down on both sides. A lower path, or another reaction altogether, may exist. Any barrier between the gas and the path's start wasn't searched for in DFT. Beside those counts, a second search from 21 new starts, with another learned potential, offered DFT two further paths. Paths that begin after some other reaction were refused. That was so for 1 of the first search's tries, so another reaction may come first. The lowest product was also sought by a second search, from new starts. DFT's best path from those searches began with the radical already bound, with its top at -1.37 eV from the reactants apart in r²SCAN+rVV10. In a further try DFT led the etchant to the bond along 5 open lines, which PET-MAD had helped to choose. On a line, one of the etchant's atoms was held near points 0.2 Å apart while the rest relaxed roughly, and was then let go. Saddles were sought freely from the humps of any line that ended as asked. Of 5 starts, 5 gave the step's new bonds with no other change, and none took the etchant to another atom or bond. The path that is given came from that try.", "clusters": "A value “on a cluster” is the slab's in HSE06-D3(BJ), plus the named method's less HSE06-D3(BJ)'s on H12ClF4Ge6, which is cut from each structure around the reacting atoms, with H on its 12 cut bonds. A gas is its own cluster. Those runs are the DFT code's, all-electron and scalar-relativistic, with the functionals in x2c-TZVPPall with added diffuse functions, and with no counterpoise correction. Whatever the cluster leaves out, such as most of a molecule's binding by dispersion, stays the hybrid's. As a test of the cut, the change from r²SCAN+rVV10 to HSE06-D3(BJ) in the barrier differs by 0.00 eV between cluster and slab, or 2% of that value.", "zero_point_terms": "They are harmonic, from the vibrations of 10 atoms at and around the reacting bonds, with all the others held.", "warnings": "The optimiser's points go through the program's interface for dynamics, which can warn of a trajectory's energy whenever the search jumps to an unrelated structure. A real change of electronic state at a given structure shows against its single point, and is then listed as a doubt."}, "known_errors": ["For five abstractions of H from silanes and germane by H or Br atoms in the gas, whose measured activation energies are 0.03 to 0.22 eV, r²SCAN+rVV10 and HSE06-D3(BJ) gave no barrier, and CCSD(T) on r²SCAN+rVV10's paths was 67% too low, so all missed our mark. The highest step of one atom's removal didn't predict the measured activation energies of eight whole etches of Si and SiO₂, and missed our mark. Three of those, all by halogens or their atoms, had a stage for which no path to a stable product was found, and the other five were off by 0.8 eV on average (about 80%).", "In a random 44 steps with a whole barrier, a harder search from another seed moved that by a mean 0.04 eV (3%), and lowered no highest saddle by over 0.05 eV, but in two it found only a barrier 0.3 or 0.5 eV (5 or 48%) higher. Of eight with a partial or stray path, it lowered one by 1.05 eV (75% of those barriers' mean). Of 11 with no barrier, it gave a saddle in one. ", "Energies are electronic ones, extrapolated to no smearing, with no zero-point, thermal or entropy terms and no spin–orbit coupling. They hold for this slab and coverage, and the slab's size wasn't varied for this case.", "A surface that earlier steps prepared may not be in its lowest form. ", "The earlier steps leave the group in a pit, where its neighbours' new atoms can press on it, and its leaving relieves that strain. ", "A radical's barrier depends on the side from which it comes, and even a harder search can miss the best side. "], "doubts": ["Semilocal DFT spreads an unpaired electron too widely, which usually lowers a radical's barriers, and can remove them.", "Spin–orbit coupling is left out. It lowers a free halogen atom more than a bound one, so energies from the gas are too low, slightly for Cl and most for I.", "Some of these results are doubtful; see the notes after them."], "reacting_bonds": {"mechanism_searched": "The radical binds to the reacting Ge atom, and the bond parts. An attack on the bond's other atom is another step.", "site_and_mechanism": "directly", "bonds_to_form": ["Ge49–Cl89"], "bonds_to_break": ["Ge49–Ge45"]}, "outcome": "One saddle was found on the path. The step's largest rise is from the path's end to the products apart. A free etchant may well be drawn to another atom first.", "values": [{"quantity": "barrier", "definition": "The energy of the saddle less that of the path's start.", "eV": {"r²SCAN+rVV10": 0.19, "HSE06-D3(BJ)": 0.33, "rev-vdW-DF2": 0.06, "RPBE": 0.22, "ωB97M-V on a cluster": 0.33}, "agreement": "The slab's 3 methods with dispersion span 0.27 eV, or 142% of r²SCAN+rVV10's value.", "zero_point_term_to_add_eV": {"r²SCAN+rVV10": -0.01}}, {"quantity": "saddle's energy from the gas", "definition": "The energy of the saddle less that of the reactants apart. It's negative where the saddle lies below the gas's level.", "eV": {"r²SCAN+rVV10": 0.02, "HSE06-D3(BJ)": 0.2, "rev-vdW-DF2": -0.11, "RPBE": 0.28, "ωB97M-V on a cluster": 0.19}, "agreement": "The slab's 3 methods with dispersion disagree on the sign, and span 0.31 eV.", "zero_point_term_to_add_eV": {"r²SCAN+rVV10": 0.0}}, {"quantity": "reverse barrier", "definition": "The energy of the saddle less that of the path's end.", "eV": {"r²SCAN+rVV10": 2.54, "HSE06-D3(BJ)": 2.82, "rev-vdW-DF2": 2.53, "RPBE": 3.27, "ωB97M-V on a cluster": 2.75}, "agreement": "The slab's 3 methods with dispersion span 0.29 eV, or 11% of r²SCAN+rVV10's value.", "zero_point_term_to_add_eV": {"r²SCAN+rVV10": -0.03}}, {"quantity": "largest rise", "definition": "Each method's own largest rise from one state to a later one, between the reactants and the products, among the states that it calculated. In r²SCAN+rVV10 it's from the path's end to the products apart.", "eV": {"r²SCAN+rVV10": 0.62, "HSE06-D3(BJ)": 0.48, "rev-vdW-DF2": 0.39, "RPBE": 0.28, "ωB97M-V on a cluster": 0.47}, "agreement": "The slab's 3 methods with dispersion span 0.23 eV, or 37% of r²SCAN+rVV10's value.", "zero_point_term_to_add_eV": {"r²SCAN+rVV10": -0.02}}, {"quantity": "adsorption energy", "definition": "The energy of the path's start less that of the reactants apart. It's negative where the gas binds, before it reacts. Only places near the reacting sites were searched.", "eV": {"r²SCAN+rVV10": -0.17, "HSE06-D3(BJ)": -0.13, "rev-vdW-DF2": -0.17, "RPBE": 0.06, "ωB97M-V on a cluster": -0.13}, "agreement": "The slab's 3 methods with dispersion agree on the sign, and span 0.04 eV, or 24% of r²SCAN+rVV10's value. RPBE, without dispersion, has the opposite sign to r²SCAN+rVV10.", "zero_point_term_to_add_eV": {"r²SCAN+rVV10": 0.01}}, {"quantity": "reaction energy", "definition": "The energy of the products apart less that of the reactants apart. It's negative where the step releases energy. The surface after was relaxed from this path's end, and may not be in its lowest form.", "eV": {"r²SCAN+rVV10": -1.9, "HSE06-D3(BJ)": -2.15, "rev-vdW-DF2": -2.26, "RPBE": -3.48, "ωB97M-V on a cluster": -2.09}, "agreement": "The slab's 3 methods with dispersion agree on the sign, and span 0.36 eV, or 19% of r²SCAN+rVV10's value. RPBE, without dispersion, has the same sign as r²SCAN+rVV10.", "zero_point_term_to_add_eV": {"r²SCAN+rVV10": 0.0}}, {"quantity": "reaction energy before anything leaves", "definition": "The energy of the path's end less that of the reactants apart.", "eV": {"r²SCAN+rVV10": -2.52, "HSE06-D3(BJ)": -2.63, "rev-vdW-DF2": -2.64, "RPBE": -2.99, "ωB97M-V on a cluster": -2.56}, "agreement": "The slab's 3 methods with dispersion agree on the sign, and span 0.12 eV, or 5% of r²SCAN+rVV10's value. RPBE, without dispersion, has the same sign as r²SCAN+rVV10.", "zero_point_term_to_add_eV": {"r²SCAN+rVV10": 0.03}}, {"quantity": "desorption energy of what leaves", "definition": "The energy of the products apart less that of the path's end. It includes the surface's relaxation afterwards, and no barrier to it was searched for.", "eV": {"r²SCAN+rVV10": 0.62, "HSE06-D3(BJ)": 0.48, "rev-vdW-DF2": 0.39, "RPBE": -0.49, "ωB97M-V on a cluster": 0.47}, "agreement": "The slab's 3 methods with dispersion agree on the sign, and span 0.23 eV, or 37% of r²SCAN+rVV10's value. RPBE, without dispersion, has the opposite sign to r²SCAN+rVV10.", "zero_point_term_to_add_eV": {"r²SCAN+rVV10": -0.02}}], "rate_constants": {"about": "log₁₀ of rates in s⁻¹ over one saddle at one site, by harmonic transition-state theory. Each takes its method's energies, and r²SCAN+rVV10's quantum vibrations of the atoms that the zero-point terms cover, with those under 50 cm⁻¹ raised to that. The spread is that of the methods with dispersion. It isn't the whole error, since tunnelling, other paths, anharmonic motion and the other atoms' entropy are left out. None is given where a barrier is too low for the theory, or from a molecule that the method binds by under 3kT. They haven't been checked against measurements, and aren't rates of growth or etching.", "tables": [{"of": "From the gas over the saddle. It's for a free site and an ideal gas at 1 Torr, and holds while adsorbed molecules mostly desorb again. None is given where they would mostly fill the site.", "rates": [{"celsius": 25, "log10_per_second": {"r²SCAN+rVV10": 3.9, "HSE06-D3(BJ)": 0.9, "rev-vdW-DF2": null, "RPBE": -0.6, "ωB97M-V on a cluster": 0.9}}, {"celsius": 250, "log10_per_second": {"r²SCAN+rVV10": 4.1, "HSE06-D3(BJ)": 2.4, "rev-vdW-DF2": null, "RPBE": 1.6, "ωB97M-V on a cluster": 2.4}}, {"celsius": 600, "log10_per_second": {"r²SCAN+rVV10": 4.3, "HSE06-D3(BJ)": 3.3, "rev-vdW-DF2": null, "RPBE": 2.8, "ωB97M-V on a cluster": 3.3}}]}, {"of": "From the path's start over the saddle. The molecule can desorb instead, so this doesn't rank gases by how readily they react. Another stretch of the step rises by more than this barrier, so the whole step can be slower.", "rates": [{"celsius": 25, "log10_per_second": {"r²SCAN+rVV10": 9.1, "HSE06-D3(BJ)": 6.8, "rev-vdW-DF2": 11.4, "RPBE": null, "ωB97M-V on a cluster": 6.9}, "spread_in_decades": 4.6}, {"celsius": 250, "log10_per_second": {"r²SCAN+rVV10": 10.5, "HSE06-D3(BJ)": null, "rev-vdW-DF2": 11.8, "RPBE": null, "ωB97M-V on a cluster": null}}]}, {"of": "Backwards from the path's end over the saddle. The molecule can desorb instead, so this doesn't rank gases by how readily they react.", "rates": [{"celsius": 25, "log10_per_second": {"r²SCAN+rVV10": -30.6, "HSE06-D3(BJ)": -35.3, "rev-vdW-DF2": -30.4, "RPBE": null, "ωB97M-V on a cluster": -34.1}, "spread_in_decades": 4.9}, {"celsius": 250, "log10_per_second": {"r²SCAN+rVV10": -12.2, "HSE06-D3(BJ)": -14.9, "rev-vdW-DF2": -12.1, "RPBE": null, "ωB97M-V on a cluster": -14.2}, "spread_in_decades": 2.8}, {"celsius": 600, "log10_per_second": {"r²SCAN+rVV10": -2.4, "HSE06-D3(BJ)": -4.1, "rev-vdW-DF2": -2.4, "RPBE": null, "ωB97M-V on a cluster": -3.7}, "spread_in_decades": 1.7}]}]}, "notes": ["A separate search over sites and conformers found no product of this equation alone that lies more than 0.05 eV below this path's.", "In the potential, 4 of the 10 paths that were found reached the product with no saddle."], "states": {"about": "All of these are r²SCAN+rVV10's, unless a key names another method. An atom's number is its place in the cell, and a bonded neighbour is any atom within about 1.3 times the sum of the covalent radii, which at a saddle can be a mere contact. Energies count from the surface before the step, with any arriving gas far away. An imaginary wavenumber is from DFT's curvature along a direction that the optimiser's model gave, so its size is a lower limit. Bader's charges are left out where their basins were doubtful, and on a slab with covalent bonds between like atoms, where their signs can mislead. Löwdin's are on another scale, and are too positive by the electrons that their orbitals miss, as their mean shows. Atoms' moments are Hirshfeld's. A slab's gap and edges are those of the whole thin slab at its k-points, surface states and underside included, so they aren't the material's own. Those points omit Γ, so they can overstate even the slab's gap, and serve only to compare states. Where a molecule has no bound empty level, its LUMO is a state of its box. The dipole is the whole cell's, and is positive where its positive end is on top.", "in_order": [{"state": "the surface before the step", "is": "a minimum", "lengths_Å": {"Ge49–Ge45": 2.42}, "bonded_neighbours_Å": {"Ge45": "Ge49 2.42, Ge37 2.43, Ge39 2.45, Ge28 2.47", "Ge49": "F73 1.72, F85 1.72, F87 1.75, F86 2.32, Ge45 2.42"}, "loewdin_charges_e": {"Ge45": -0.02, "Ge49": 1.45, "mean of all atoms": 0.03}, "gap_eV": {"r²SCAN+rVV10": 2.0, "HSE06-D3(BJ)": 2.4}, "band_edges_from_the_vacuum_eV": {"r²SCAN+rVV10": {"highest_filled": -7.65, "lowest_empty": -5.65}, "HSE06-D3(BJ)": {"highest_filled": -7.96, "lowest_empty": -5.57}}, "dipole_e_Å": -2.04}, {"state": "the arriving gas", "is": "an atom of Cl", "bonded_neighbours_Å": {"Cl89": "none"}, "loewdin_charges_e": {"Cl89": 0.01, "mean of all atoms": 0.01}, "moments_muB": {"molecule": 1.0, "Cl89": 1.0}}, {"state": "the path's start", "is": "a minimum", "energy_eV": -0.17, "lengths_Å": {"Ge49–Cl89": 3.75, "Ge49–Ge45": 2.42}, "bonded_neighbours_Å": {"Ge45": "Ge49 2.42, Ge37 2.43, Ge39 2.45, Ge28 2.47", "Ge49": "F73 1.72, F85 1.73, F87 1.75, F86 2.33, Ge45 2.42", "Cl89": "none"}, "loewdin_charges_e": {"Ge45": -0.02, "Ge49": 1.44, "Cl89": -0.01, "mean of all atoms": 0.03}, "moments_muB": {"cell": 1.0, "Cl89": 0.95}, "gap_eV": {"r²SCAN+rVV10": 0.63, "HSE06-D3(BJ)": 1.43}, "dipole_e_Å": -2.06}, {"state": "the saddle", "is": "a saddle", "energy_eV": 0.02, "lengths_Å": {"Ge49–Cl89": 2.86, "Ge49–Ge45": 2.45}, "angles_deg": {"Ge45–Ge49–Cl89": 163}, "imaginary_wavenumber_per_cm": 164, "bonded_neighbours_Å": {"Ge45": "Ge37 2.42, Ge49 2.45, Ge39 2.46, Ge28 2.49", "Ge49": "F73 1.73, F85 1.75, F87 1.75, Ge45 2.45", "Cl89": "none"}, "loewdin_charges_e": {"Ge45": 0.0, "Ge49": 1.43, "Cl89": -0.07, "mean of all atoms": 0.03}, "moments_muB": {"cell": 1.0, "Cl89": 0.75}, "gap_eV": {"r²SCAN+rVV10": 0.04, "HSE06-D3(BJ)": 0.13}, "dipole_e_Å": -2.09}, {"state": "the path's end", "is": "a minimum", "energy_eV": -2.52, "lengths_Å": {"Ge49–Cl89": 2.07, "Ge49–Ge45": 4.5}, "bonded_neighbours_Å": {"Ge45": "Ge37 2.44, Ge39 2.44, Ge28 2.44", "Ge49": "F87 1.69, F73 1.70, F85 1.72, Cl89 2.07", "Cl89": "Ge49 2.07"}, "loewdin_charges_e": {"Ge45": 0.13, "Ge49": 1.74, "Cl89": -0.13, "mean of all atoms": 0.03}, "moments_muB": {"cell": 1.0, "Ge45": 0.47}, "gap_eV": {"r²SCAN+rVV10": 0.9, "HSE06-D3(BJ)": 1.23}, "dipole_e_Å": -1.67, "other_bonds_since_the_reactants": "Ge49–F86 parted"}, {"state": "the surface after the step", "is": "a minimum", "bonded_neighbours_Å": {"Ge45": "Ge39 2.43, Ge28 2.44, Ge37 2.44"}, "loewdin_charges_e": {"Ge45": 0.11, "mean of all atoms": 0.03}, "moments_muB": {"cell": 1.0, "Ge45": 0.49}, "gap_eV": {"r²SCAN+rVV10": 0.91, "HSE06-D3(BJ)": 1.24}, "band_edges_from_the_vacuum_eV": {"r²SCAN+rVV10": {"highest_filled": -7.09, "lowest_empty": -6.18}, "HSE06-D3(BJ)": {"highest_filled": -7.34, "lowest_empty": -6.1}}, "dipole_e_Å": -1.89}, {"state": "the leaving gas", "is": "a molecule of GeClF₃", "lengths_Å": {"Ge49–Cl89": 2.08}, "bonded_neighbours_Å": {"Ge49": "F85 1.69, F87 1.69, F73 1.69, Cl89 2.08", "Cl89": "Ge49 2.08"}, "loewdin_charges_e": {"Ge49": 1.79, "Cl89": -0.17, "mean of all atoms": 0.05}, "homo_lumo_gap_eV": {"r²SCAN+rVV10": 6.7, "HSE06-D3(BJ)": 7.78}}]}, "structures": {"about": "Positions in Å of the reacting groups and the atoms that hold them, with the vacuum along +z. The minima and saddles are r²SCAN+rVV10's. The slab is periodic in its plane, so two bonded atoms may be printed a cell apart.", "the path's start": "Ge28 5.99 1.43 11.29; Ge37 3.96 -1.58 13.16; Ge39 8.06 -1.50 13.24; Ge45 5.97 -0.22 13.13; Ge49 5.96 0.28 15.50; F73 4.83 0.96 16.59; F85 7.54 0.78 16.00; F86 5.61 2.44 14.68; F87 6.00 -1.36 16.11; Cl89 7.34 -0.62 18.86", "the saddle": "Ge28 5.99 1.40 11.34; Ge37 3.96 -1.58 13.18; Ge39 8.05 -1.50 13.26; Ge45 5.95 -0.21 13.23; Ge49 6.03 0.23 15.65; F73 4.77 1.03 16.53; F85 7.72 0.66 15.70; F86 5.61 2.44 14.57; F87 5.98 -1.45 16.15; Cl89 6.82 0.27 18.40", "the path's end": "Ge28 6.00 1.39 11.25; Ge37 4.05 -1.43 13.17; Ge39 8.03 -1.45 13.27; Ge45 6.05 -0.03 13.22; Ge49 6.31 0.18 17.71; F73 4.86 1.06 17.59; F85 6.83 0.07 16.08; F86 5.39 2.03 14.74; F87 5.93 -1.37 18.26; Cl89 7.72 1.04 18.97"}, "notes_on_the_results": {"doubts": ["By the path's end, Ge49–F86 parted too. The equation doesn't show that, and the energies include it.", "One of the potential's lowest adsorbed complexes reacted as DFT relaxed it, by this step or another, so there may be a way with no barrier."]}, "run_times": ["r²SCAN+rVV10 relaxation, with the learned potential PET-MAD choosing the steps, 11 runs (84 to 89 atoms): 72 to 5,079 s each on 16 vCPUs (AMD EPYC, AMD EPYC 9755, Intel Xeon, Intel Xeon 6975P-C).", "r²SCAN+rVV10 single point, with a search for lower electronic states, 17 runs (84 to 89 atoms): 170 to 1,529 s each on 16 vCPUs (AMD EPYC, AMD EPYC 9755, Intel Xeon, Intel Xeon 6975P-C).", "search for the lowest product with the learned potential PET-MAD and D3(BJ), 3 runs (86 to 89 atoms): 137 to 246 s each on 16 vCPUs (AMD EPYC).", "r²SCAN+rVV10 relaxation of a molecule in the DFT code, with the learned potential PET-MAD choosing the steps, 5 runs (1 to 5 atoms): 16 to 77 s each on 8 vCPUs (AMD EPYC, AMD EPYC 9755).", "r²SCAN+rVV10 single point of a molecule in the DFT code, with a search for lower electronic states, 5 runs (1 to 5 atoms): 18 to 131 s each on 8 vCPUs (AMD EPYC, AMD EPYC 9755).", "relaxations with the learned potential PET-MAD and D3(BJ) (88 atoms): 264 s on 8 vCPUs (AMD EPYC).", "search for the step's paths with the learned potential PET-MAD and D3(BJ) (89 atoms): 920 s on 16 vCPUs (Intel Xeon).", "starts for a second search with the learned potential PET-MAD and D3(BJ) (89 atoms): 257 s on 8 vCPUs (AMD EPYC).", "searches for saddles and their ends with a learned potential, and not DFT (89 atoms): 66 s on one shared H100.", "single points on a second search's paths with the learned potential PET-MAD and D3(BJ) (89 atoms): 115 s on 4 vCPUs (AMD EPYC).", "r²SCAN+rVV10 search for saddles and their ends in the DFT code, with the learned potential PET-MAD choosing the steps (89 atoms): 42,817 s on 16 vCPUs (Intel Xeon).", "first guesses at the step's saddles with the learned potential PET-MAD and D3(BJ) (89 atoms): 268 s on 16 vCPUs (AMD EPYC).", "relaxations with a learned potential, and not DFT (84 atoms): 5 s on one shared H100.", "checks of the proposed structures with the learned potential PET-MAD and D3(BJ) (89 atoms): 41 s on 8 vCPUs (Intel Xeon).", "rev-vdW-DF2 single point of a molecule in the DFT code, with a search for lower electronic states, 3 runs (1 to 5 atoms): 25 to 84 s each on 8 vCPUs (AMD EPYC, AMD EPYC 9755).", "RPBE single point of a molecule in the DFT code, with a search for lower electronic states, 3 runs (1 to 5 atoms): 11 to 26 s each on 8 vCPUs (AMD EPYC, AMD EPYC 9755).", "HSE06-D3(BJ) single point of a molecule in the DFT code, with a search for lower electronic states, 3 runs (1 to 5 atoms): 29 to 36 s each on 8 vCPUs (AMD EPYC, AMD EPYC 9755).", "rev-vdW-DF2 single point, with a search for lower electronic states (88 atoms): 309 s on 16 vCPUs (Intel Xeon).", "RPBE single point, with a search for lower electronic states (88 atoms): 140 s on 16 vCPUs (AMD EPYC).", "HSE06-D3(BJ) single point, with a search for lower electronic states (88 atoms): 27 s on one H100.", "rev-vdW-DF2 single points on 4 structures in the DFT code, with a search for lower electronic states, 2 runs (89 atoms): 1,048 to 1,569 s each on 16 vCPUs (AMD EPYC 9755, Intel Xeon 6975P-C).", "RPBE single points on 4 structures in the DFT code, with a search for lower electronic states, 2 runs (89 atoms): 1,662 to 1,829 s each on 16 vCPUs (AMD EPYC 9755, Intel Xeon Platinum 8488C).", "HSE06-D3(BJ) single points on 4 structures in the DFT code, with a search for lower electronic states, 2 runs (89 atoms): 148 to 177 s each on one H100.", "r²SCAN+rVV10 force constants by finite differences in the DFT code, 9 runs (84 to 89 atoms): 1,097 to 7,427 s each on 16 vCPUs (AMD EPYC, AMD EPYC 9755).", "r²SCAN+rVV10 force constants by finite differences in the DFT code, 3 runs (1 to 5 atoms): 99 to 177 s each on 8 vCPUs (AMD EPYC, AMD EPYC 9755).", "search for open lines to the bond with the learned potential PET-MAD and D3(BJ) (89 atoms): 910 s on 16 vCPUs (AMD EPYC).", "r²SCAN+rVV10 search for a direct attack in the DFT code, with the learned potential PET-MAD choosing the steps, 5 runs (89 atoms): 14,286 to 24,074 s each on 16 vCPUs (AMD EPYC 9755, Intel Xeon 6975P-C).", "single points of a molecule or a capped cluster in HSE06-D3(BJ), ωB97M-V, r²SCAN+rVV10, in a triple-zeta basis, in the DFT code, 7 runs (1 to 23 atoms): 4 to 425 s each on 8 vCPUs (AMD EPYC, AMD EPYC 9755)."]}